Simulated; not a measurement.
{"fragment": "BI3", "formula": "BI3", "covered_by": "B*, 26 in the cell, or 23.2 a nm²", "face": "Mo(110)", "about": "Part of a network of reactions for the thermal atomic layer deposition of Mo on itself. The slab was cut from the crystal at rev-vdW-DF2's lattice (a = 3.149 Å), and is 6.7 Å thick, with its lowest 50% of atoms held. In rev-vdW-DF2's tests of this slab with Cl, CO and an adatom, a finer k-mesh than the energies' moved an energy of adsorption by up to 0.03 eV (1.5%), a wider cell (where the site was the same) by 0.02 eV (0.8%), and more held layers by 0.02 eV (0.9%), where the percentages are of those energies' mean size. ", "method": "Plane-wave PAW DFT in our DFT code. rev-vdW-DF2 made the structures and vibrations, from starts that learned potentials proposed, and r²SCAN+rVV10, optB88-vdW and RPBE are single points on those structures. optB88-vdW is close kin to rev-vdW-DF2, so their agreement shows little. RPBE has no dispersion, so it binds large fragments too weakly, to the slab and to each other. A star marks what is adsorbed. Energies are electronic, with no zero-point energy unless they say so. PET-MAD ran with D3 dispersion. The slab is Mo64, with its lowest 32 atoms held, in a cell of 1.12 nm² by 25 Å, with a dipole correction. Its k-mesh is 2×2 shifted for structures and 3×3 for energies, which are extrapolated from a Gaussian smearing of 0.2 eV. Each energy had a search for lower electronic states. rev-vdW-DF2's also tested for a magnet, and the other methods have spin only where it found one. In a bond or a structure the slab's atoms are marked (s) and the layer's (l), and z is from the slab's highest atom under the layer alone. Atoms count as bonded within 1.22 times the sum of their covalent radii plus 0.1 Å, and hollows of different stacking aren't told apart. Wavenumbers are with the slab held still, so by the reduced mass the stretch of a bond to one of its atoms is too low, by up to about half where that atom is much the lighter. The layer is held still too, so the stretch of a heavy atom's bond to one of its light atoms can be several times too low. The layer serves as the surface. Its atoms stay near their places in the lowest arrangement found in which all touch the slab, and none of the slab's moves by over about 1.8 Å. Each energy is taken against that layer alone. Whatever the equation names is added to the whole layer. Whether such a layer would form, or last at a process's temperature, isn't tested here.", "the_layer_alone_in_rev-vdW-DF2": {"copies_by_their_bonds": {"B to 3 Mo": 22, "B to 4 Mo": 4}, "contacts_of_bonding_length_between_copies": {"B–B": 40}}, "known_errors": ["Against 9 binding energies of H, O and small molecules on Ru, Rh and Ir, derived from measurements, the mean absolute error was 0.33 eV (29% of the mean size) in rev-vdW-DF2, 0.49 (43%) in r²SCAN+rVV10, 0.33 (29%) in optB88-vdW and 0.29 (25%) in RPBE. In rev-vdW-DF2, all of them were too strong. RPBE's error is mostly that of NH₃ and two alkanes, which it binds too weakly or not at all. In rev-vdW-DF2, 7 differences between them of over 0.2 eV (0.61 on average) were 25% off, and 100% had the right sign. So rev-vdW-DF2 missed our pass mark (0.2 eV and 25%, with differences under 50% off and 85% right in sign). Trends between faces are barely tested. No measured case had a halogen, a precursor or a large ligand, or was on Mo or a compound.", "That check is of clean faces. Among spectators only two values were checked, water's binding among O on Ru and CO's barrier to burning among O on Rh (with 0.44 of a layer, against the measured 0.5), and the mean absolute error was 0.18 eV (20% of the mean size) in rev-vdW-DF2, 0.33 (37%) in r²SCAN+rVV10, 0.18 (21%) in optB88-vdW and 0.27 (30%) in RPBE. These are too few for a pass.", "A lower arrangement may exist. A fragment that is no step's reactant has seldom had such a start.", "Of 161 random states and tops on covered faces, a search twice as long from another seed found one lower by over 0.1 eV for 29 (18%), by 1.12 eV at most, and only a higher one for 25. It found one for 1 of the 2 that had none.", "In 14 random cases with no spin in the narrower cells, VASP's r²SCAN+rVV10 gave the saddles' heights over their two ends within 0.008 eV of this program's on average (1.0% of their mean size), and 0.04 eV at worst."], "search": "The learned potential PET-MAD relaxed 112 starts, and then 64 changes to the lowest. Another learned potential relaxed the lowest again, with more starts. DFT relaxed 4 of the proposed structures.", "reaction": "BI3(g) → BI3*", "its_energy_eV": {"covered": {"rev-vdW-DF2": -1.74, "r²SCAN+rVV10": -1.72, "optB88-vdW": -1.68, "RPBE": -0.19, "range": "1.55 eV, 116% of their mean size (0.06 eV without RPBE)", "signs": "agree"}}, "in_rev-vdW-DF2": {"bonded": "I to 1 B (×2); B to 1 B", "bonds_to_the_slab_Å": {"I1–B(l)": [2.33], "B2–B(l)": [1.72], "I3–B(l)": [2.32]}, "own_bonds_Å": {"I1–B2": 2.41, "B2–I3": 2.56, "B2–I4": 2.19}, "bader_charge_e": 0.03, "bader_charges_e": {"I1": -0.02, "B2": 0.27, "I3": -0.03, "I4": -0.19}, "work_function_eV": {"the_layer_alone": 5.95, "with_it": 5.15}, "structure_Å": "I1 0.00 0.00 3.61; B2 -2.03 1.22 3.17; I3 -3.76 -0.53 3.87; I4 -2.17 2.67 4.80; B(l) 0.75 -0.54 1.47; B(l) -2.30 1.61 1.53; B(l) -4.10 -0.99 1.63"}, "notes": ["So that value says nothing of the layer's effect, and isn't given."], "doubts": ["Some of these results are doubtful; see the notes after them."], "notes_on_the_results": {"doubts": ["In rev-vdW-DF2 1 of 4 starts of BI3* didn't stay as they were. The lowest of those became BI2* + I*, 0.65 eV below the given state, which may be short-lived."]}, "run_times": ["a search for a fragment's layers with the learned potential PET-MAD (90 atoms): 1,291 s on 16 vCPUs (AMD EPYC).", "anneals by molecular dynamics, and relaxations with a learned potential, and not DFT (90 atoms): 108 s on one shared H100.", "relaxations with a learned potential, and not DFT, 2 runs (90 to 94 atoms): 1 to 19 s each on one shared H100.", "rev-vdW-DF2 relaxation of a slab in our DFT code, 9 runs (90 to 94 atoms): 45 to 488 s each on 16 vCPUs (AMD EPYC, Intel Xeon).", "rev-vdW-DF2 single point on a slab in our DFT code, with a search for lower electronic states, 4 runs (90 to 94 atoms): 34 to 449 s each on 16 vCPUs (AMD EPYC, Intel Xeon).", "a search for a fragment's poses with the learned potential PET-MAD (94 atoms): 738 s on 16 vCPUs (Intel Xeon).", "r²SCAN+rVV10 single point on a slab in our DFT code, with a search for lower electronic states, 2 runs (90 to 94 atoms): 268 to 646 s each on 16 vCPUs (Intel Xeon).", "optB88-vdW single point on a slab in our DFT code, with a search for lower electronic states, 2 runs (90 to 94 atoms): 79 to 263 s each on 16 vCPUs (Intel Xeon).", "RPBE single point on a slab in our DFT code, with a search for lower electronic states, 2 runs (90 to 94 atoms): 116 to 146 s each on 16 vCPUs (Intel Xeon).", "rev-vdW-DF2 force constants of an adsorbate by finite differences in our DFT code (94 atoms): 406 s on 16 vCPUs (AMD EPYC)."]}